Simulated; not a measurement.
{"material": "amorphous SnO₂", "defect": "N in place of O", "method": "These results are calculated by density functional theory, in the hybrid HSE06 unless a key names another functional. The film is modelled by 6 periodic cells, with no surface, which were chosen from 8 for a low energy and a wide gap. First the learned potential PET-MAD-S 1.6 quenched them from the melt at about 60 K/ps, with springs to keep hot anions from pairing. r²SCAN then aged each by keeping whichever of over 100 local disturbances lowered it, and r²SCAN+rVV10 relaxed it to zero stress. Plain r²SCAN then relaxed its atoms once more. Each site is a random O atom of a cell. The film only relaxes about the defect, and isn't melted or annealed with it, so an impurity that was there during growth may be bonded otherwise. Our plane-wave PAW DFT code relaxed each charge at fixed volume and spin, first in r²SCAN (500 eV) from distorted starts and from the neighbouring charges' structures, and then in HSE06 (450 eV) from the best of those, at the k-point (¼, ¼, ¼), with Γ too for the band edges. Spin–orbit coupling and zero-point motion are left out. Charged cells have Kumagai and Oba's correction, and vertical levels that of Gake et al., both in our own code, with the film's dielectric constants from perturbation theory in r²SCAN, at Γ in one to three of its cells.", "known_error": "In our tests, mostly on vacancies, H and main-group guests in oxides and nitrides, a site's thermodynamic level in HSE06 moved by 0.05 eV in VASP at the same structures (root mean square), by 0.2 in a cell four times as large, and by 0.2 with 60% more starts, which moved a mean of six sites by 0.1. Most hardly moved, and a few by 1 eV or more. Those starts moved HSE06's vertical levels by 0.4 eV, and formation energies in both HSE06 and r²SCAN by 0.2, apart from two sites in Si₃N₄. Where we compared them, HSE06's gaps of such cells lay from about 1.5 eV under measured ones (SiO₂ and AlN) to about 1 over (Nb₂O₅), so whether a level near an edge is in a real film's gap isn't settled.", "check_against_measurements": "In HSE06, eleven vertical levels in amorphous oxides were 0.9 eV from measured absorption, photoemission and detrapping energies (root mean square), which misses our bar of 0.6, though an absorption also has the attraction that these leave out. The error in a change was 1.2 eV, against 2.1 for predicting none. HSE06's thermodynamic levels in two silicate glasses failed against redox potentials in melts: under 80% of pairs were in order, and changes were worse than predicting none. A melt compensates each charge and these cells don't, and the errors follow the defect's charge, by about 1 eV for each unit.", "definitions": "A level is the Fermi level at which two relaxed charges are equal in energy, whatever barrier lies between them. A vertical level keeps the atoms of its first charge, and has no attraction between electron and hole. Each method's edges are its own highest filled and lowest empty levels of the same cell with nothing added. They can be tail states, and they and the film's own traps can lie on the miscoordinated atoms that a fast quench leaves. U is the level at which a charge gains an electron less that at which it loses one. It is given only at sites where every carrier is on or beside the defect, so its mean needn't be the difference of the mean levels. A carrier counts as spread if under about half of it lies in a sphere of 15 atoms' volume. So small a cell can't hold a shallow, hydrogen-like state. A state with no unpaired electron is spin-restricted. Each method has its own state of each charge, which is the lowest that it found, except that one with a spread carrier has to be 0.7 eV lower to count, and one with a carrier trapped elsewhere 0.5 eV. Charges that weren't tried can be lower, as the film itself can trap further carriers. A bond is any contact within 0.45 Å of the covalent radii's sum that no third atom bridges at over 80°. Formation energies have the Fermi level at the method's own valence edge, and exchange atoms with N₂ molecules and O₂ molecules. They leave out what the glass itself gained, where undoing the defect shows a gain. An atom's spin or share is that in its Voronoi cell.", "charges_tried": ["+1", "0", "−1"], "site": "4 of 6", "place_angstrom": [4.55, 4.91, 7.85], "bonds_of_the_O_that_was_there_in_r2scan": "Sn at 2.03, Sn at 2.05, Sn at 2.05 Å", "the_host_cells_atoms_by_number_of_bonds_in_r2scan": {"O": {"2": 5, "3": 63, "4": 2}, "Sn": {"5": 5, "6": 28, "7": 2}}, "structure_before_relaxing_made_from_the_r2scan_host": {"lattice_angstrom": [[11.402, 0.117, -0.238], [0.113, 10.797, -0.205], [-0.235, -0.208, 10.659]], "positions_angstrom": {"O1": [2.22, 2.74, 1.47], "O2": [10.14, 9.42, 7.21], "O3": [3.36, 10.48, 5.67], "O4": [4.82, 5.14, 2.69], "O5": [4.59, 1.64, 4.82], "O6": [10.45, 1.57, 7.45], "O7": [7.07, 0.49, 0.12], "O8": [5.17, 8.5, 3.96], "O9": [1.44, 6.41, 10.57], "O10": [8.91, 8.32, 10.08], "O11": [3.49, 7.62, 2.02], "O12": [1.9, 9.0, 4.28], "O13": [7.4, 3.14, 1.18], "O14": [3.77, 1.87, 7.65], "O15": [5.37, 4.97, 5.31], "O16": [0.15, 0.41, 1.94], "O17": [3.04, 10.52, -0.05], "O18": [6.83, 8.38, 1.45], "O19": [1.16, 1.47, 4.65], "O20": [9.75, 6.86, 6.24], "O21": [1.24, 2.93, 6.63], "O22": [5.2, -0.11, 2.29], "O23": [4.04, 1.62, 10.19], "O24": [9.22, 9.83, 1.95], "O25": [0.78, 7.86, 6.42], "O26": [7.32, 1.51, 8.49], "O27": [4.08, 4.76, 0.13], "O28": [5.25, 10.15, 8.38], "O29": [9.71, 6.1, 0.91], "O30": [0.21, 1.46, 10.11], "O31": [10.88, 10.2, 4.36], "O32": [9.63, 2.24, 1.26], "O33": [7.23, 6.4, 6.62], "O34": [8.12, 0.89, 6.21], "O35": [3.98, 7.84, 10.3], "O36": [1.44, 0.55, 8.09], "O37": [11.1, 7.4, 3.46], "O38": [4.69, 7.66, 6.62], "O39": [7.44, 8.8, 7.42], "O40": [0.36, 9.16, 9.96], "O41": [5.99, 3.77, 9.64], "O42": [0.21, 4.2, 0.44], "O43": [2.89, 9.01, 8.07], "O44": [6.12, 10.11, 5.53], "O45": [9.46, 0.08, 9.95], "O46": [8.53, 8.98, 4.76], "O47": [6.99, 6.7, 4.02], "O48": [4.88, 2.65, 2.16], "O49": [3.11, 3.71, 5.02], "O50": [2.17, 5.82, 7.39], "O51": [9.02, 3.25, 9.31], "O52": [7.16, 3.84, 6.95], "O53": [2.89, 0.24, 3.04], "O54": [7.54, 0.88, 3.23], "O55": [1.36, 5.55, 2.45], "O56": [0.16, 5.04, 5.16], "O57": [2.07, 3.61, 9.36], "O58": [10.77, 6.77, 8.64], "O59": [11.27, 3.57, 2.83], "O60": [9.79, 1.86, 4.08], "O61": [2.92, 6.83, 4.86], "O62": [10.98, 4.37, 7.98], "O63": [6.67, 5.95, 1.2], "O64": [8.96, 4.8, 3.41], "O65": [6.96, 3.39, 4.07], "O66": [8.33, 5.88, 9.1], "O67": [6.23, 6.97, 9.26], "O68": [9.41, 3.76, 5.83], "O69": [1.0, 8.77, 1.81], "Sn70": [8.86, 0.12, 4.51], "Sn71": [2.14, 4.84, 0.61], "Sn72": [2.79, 1.8, 5.85], "Sn73": [1.85, 7.33, 3.16], "Sn74": [6.54, 5.22, 8.24], "Sn75": [3.58, 5.39, 6.1], "Sn76": [9.15, 7.83, 8.05], "Sn77": [2.14, 8.26, 10.86], "Sn78": [5.74, 4.19, 1.05], "Sn79": [10.49, 8.4, 5.16], "Sn80": [8.48, 2.84, 2.86], "Sn81": [4.77, 8.16, 8.59], "Sn82": [5.46, 7.08, 2.52], "Sn83": [7.95, 7.13, 0.25], "Sn84": [10.74, 5.54, 2.77], "Sn85": [0.23, 2.34, 1.35], "Sn86": [2.69, 8.52, 6.11], "Sn87": [0.23, 5.89, 7.07], "Sn88": [6.62, 8.07, 5.49], "Sn89": [11.21, 3.16, 4.88], "Sn90": [10.58, 9.77, 0.51], "Sn91": [3.67, 1.19, 1.41], "Sn92": [4.03, 3.37, 9.06], "Sn93": [10.11, 5.09, 9.69], "Sn94": [1.11, 10.56, 3.38], "Sn95": [3.26, 0.17, 8.91], "Sn96": [7.62, 4.99, 5.15], "Sn97": [8.7, 2.59, 7.31], "Sn98": [7.24, 10.33, 1.57], "Sn99": [11.01, -0.07, 8.61], "Sn100": [0.64, 2.56, 8.49], "Sn101": [4.91, 3.5, 4.0], "Sn102": [6.89, 10.73, 7.26], "Sn103": [8.13, 1.72, 10.36], "Sn104": [4.68, 10.48, 4.02], "N105": [4.55, 4.91, 7.85]}}, "gap_in_hse06_ev": 2.2, "gap_in_r2scan_ev": 1.12, "levels": [{"charges": "+1/0", "above_valence_edge_in_hse06_ev": 2.52, "below_conduction_edge_in_hse06_ev": -0.32, "above_valence_edge_in_r2scan_ev": 1.5, "notes_on_hse06": ["Here it lies above the conduction edge, so charge 0 is at best metastable."]}, {"charges": "0/−1", "above_valence_edge_in_hse06_ev": 1.79, "below_conduction_edge_in_hse06_ev": 0.41, "above_valence_edge_in_r2scan_ev": 1.03}, {"charges": "+1/−1", "above_valence_edge_in_hse06_ev": 2.15, "below_conduction_edge_in_hse06_ev": 0.04, "above_valence_edge_in_r2scan_ev": 1.27}], "vertical_levels": [{"from_charge": "0", "to_charge": "−1", "above_valence_edge_in_hse06_ev": 2.9, "below_conduction_edge_in_hse06_ev": -0.71, "notes_on_hse06": ["Here it lies within the conduction band."]}, {"from_charge": "−1", "to_charge": "0", "above_valence_edge_in_hse06_ev": 0.68, "below_conduction_edge_in_hse06_ev": 1.52}], "u_by_charge_in_hse06_ev": {"0": -0.73}, "states_in_hse06": [{"charge": "+1", "unpaired_electrons": 0, "carriers": "on or beside the defect", "lowest_of_the_charges_tried_at_fermi_levels": "below 2.15 eV", "formation_energy_in_hse06_ev": 2.1, "formation_energy_in_r2scan_ev": 3.05, "correction_included_in_hse06_ev": 0.06, "bonds_of_the_added_N": "O at 1.41, Sn at 2.03, Sn at 2.07 Å", "new_bonds_between_anions": ["O15–N105 at 1.41 Å"], "unpaired_electrons_tried_in_either_method": [0, 2], "starts": {"HSE06": 1, "r²SCAN": 14}, "largest_force_ev_per_angstrom": 0.014, "relaxed_positions_of_atoms_that_moved_over_0.15_angstrom": {"O4": [4.96, 5.08, 2.99], "O5": [4.75, 1.58, 4.95], "O9": [1.3, 6.42, 10.51], "O11": [3.64, 7.48, 2.05], "O15": [4.52, 4.52, 6.24], "O19": [1.11, 1.28, 4.78], "O20": [9.81, 6.54, 5.78], "O21": [1.46, 2.94, 6.61], "O26": [7.22, 1.69, 8.46], "O31": [10.85, 10.09, 4.22], "O33": [7.55, 6.73, 6.94], "O35": [3.85, 7.81, 10.23], "O37": [11.21, 7.24, 3.33], "O38": [4.78, 7.83, 6.63], "O39": [7.33, 9.11, 7.47], "O41": [5.98, 3.86, 9.77], "O42": [0.12, 4.26, 0.55], "O47": [6.96, 6.58, 4.39], "O49": [3.03, 3.4, 4.56], "O52": [7.5, 4.17, 6.89], "O55": [1.5, 5.51, 2.39], "O56": [0.57, 4.92, 5.29], "O58": [10.4, 6.74, 8.47], "O63": [6.65, 5.96, 1.35], "O64": [9.16, 4.78, 3.37], "O65": [7.07, 3.58, 4.27], "O66": [8.16, 5.68, 9.44], "O68": [9.7, 3.75, 5.85], "O69": [1.19, 8.78, 1.8], "Sn72": [2.86, 1.64, 5.81], "Sn75": [2.59, 4.97, 5.74], "Sn76": [8.88, 7.99, 8.06], "Sn77": [2.03, 8.28, 10.73], "Sn79": [10.49, 8.26, 4.94], "Sn82": [5.51, 7.03, 2.68], "Sn84": [10.85, 5.47, 2.43], "Sn88": [6.63, 8.16, 5.63], "Sn89": [11.33, 3.07, 4.81], "Sn90": [10.45, 9.88, 0.42], "Sn96": [8.24, 5.2, 5.22], "Sn101": [5.04, 3.41, 4.14], "Sn102": [6.69, 10.95, 7.23], "N105": [4.71, 4.76, 7.62]}}, {"charge": "0", "unpaired_electrons": 1, "carriers": "on or beside the defect", "formation_energy_in_hse06_ev": 4.62, "formation_energy_in_r2scan_ev": 4.55, "bonds_of_the_added_N": "Sn at 2.07, Sn at 2.08, Sn at 2.10 Å", "atoms_with_most_spin": [{"atom": "N105", "spin": 0.88}], "unpaired_electrons_tried_in_either_method": [1], "starts": {"HSE06": 1, "r²SCAN": 12}, "largest_force_ev_per_angstrom": 0.011}, {"charge": "−1", "unpaired_electrons": 0, "lowest_of_the_charges_tried_at_fermi_levels": "above 2.15 eV", "formation_energy_in_hse06_ev": 6.4, "formation_energy_in_r2scan_ev": 5.58, "correction_included_in_hse06_ev": 0.11, "bonds_of_the_added_N": "Sn at 2.01, Sn at 2.01, Sn at 2.03 Å", "unpaired_electrons_tried_in_either_method": [0], "starts": {"HSE06": 1, "r²SCAN": 7}, "largest_force_ev_per_angstrom": 0.026, "relaxed_positions_of_atoms_that_moved_over_0.15_angstrom": {"O50": [2.06, 5.72, 7.35], "N105": [4.5, 5.11, 7.94]}}]}